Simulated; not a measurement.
{"formula": "Sc3Mg2Hf2", "space_group": "Cmmm", "property": "Bader charges", "method": {"name": "r²SCAN, with Bader's analysis of the density", "program": "our DFT code", "known_error": "In our tests on over 100 crystals, our DFT code's and VASP's mean charges of an element differed by 0.01 e in the median, and by about 0.3 e at most, in perchlorates, where our DFT code's match a calculation with all the electrons."}, "notes": ["Sites are numbered by element in the order of the structure's list, and are given only where an element's atoms differ by 0.05 e or more.", "A Bader charge is not an oxidation state: in a salt it's usually smaller, and in an alloy it also counts how the atoms share the space.", "Our own script averages the atoms' charges, and gives any maximum of the density on a bond between two like atoms of a non-metal or metalloid to those atoms.", "Electrons between the atoms, as in an electride, count as an atom's unless the density has a maximum there.", "The values leave out spin–orbit coupling."], "structure": {"cell": {"a": 4.951, "b": 21.218, "c": 3.129}, "sites": [["Sc", "2a", 0, 0, 0], ["Sc", "4i", 0, 0.1523, 0], ["Mg", "4j", 0, 0.4268, 0.5], ["Hf", "4j", 0, 0.2794, 0.5]], "relaxed_in": "r²SCAN", "starting_structure": "a calculated one from the Alexandria database"}, "values": {"mean_charges_e": {"Sc": 0.86, "Mg": -0.1, "Hf": -1.2}, "charges_of_unlike_sites_e": {"Sc1": 0.2, "Sc2": 1.2}, "mean_basin_volumes_Å3": {"Sc": 18.3, "Mg": 22.6, "Hf": 32.1}}, "ground_state": {"method": "r²SCAN", "program": "our DFT code", "energy_above_hull_meV_per_atom": 68, "magnetic_order": "none"}, "run_times": {"this_property": ["Our DFT code, r²SCAN single point with Bader charges (7 atoms, 576 k-points): 34 s on 4 vCPUs (AMD EPYC)."]}}